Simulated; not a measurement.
{"material": "amorphous SiO₂/largely crystalline HfO₂ with an oxide layer of 50% Be and 50% Ra", "family": "dipole layers between amorphous silica and largely crystalline hafnia", "design": {"dopant": "Ra", "codopant": "Be", "share": 50}, "added_cations_1e14_per_cm2": {"Be": 3.63, "Ra": 3.63}, "method": "Learned potentials made this structure. NEP89 quenched the two films, and PET-MAD relaxed them, and then, with every mass set to 25 u, melted the middle of the stack at 5000 K, held it at 3200 K for 4.5 ps, cooled it to 1400 K in 9 ps and then to 100 K, and relaxed it. r²SCAN at 500 eV (PAW, Γ point, dipole correction) then relaxed it for up to 12 steps, towards 0.12 eV/Å. Atoms tagged 0 stayed where the potentials put them, and those tagged 2 moved as one body. The undoped stacks' and crystalline oxides' values were calculated beforehand in the DFT code, with the same PAW files. A threshold shift is the vacuum step of a blank, which is the same stack with a layer of HfO₂, less this stack's.", "check_against_measurements": "This method missed its check: for six elements, differences between mean shifts were 0.32 V off, where 0.25 was allowed and predicting no change gives 0.44. That supports a large change's direction, and not its size. The other quantities are unchecked. No measured shift was compared for Be. No measured shift was compared for Ra.", "limits": "There is no silicon channel, gate metal or fixed charge, and the layer was put at the interface by hand. The potentials have no explicit long-range electrostatics. PET-MAD's energies favour large dipoles more than r²SCAN's do, so it probably exaggerates differences between layers. The slab's free faces can set its gap. The melt's height is fixed by an assumed volume for each oxide, which the added thickness mostly repeats.", "note": "This is one small glass. Its step scatters from glass to glass by 0.6 to 1.2 V, depending on the layer, so only the mean of many is a prediction. A state's shares are as the DFT code divides it among the atoms, and another division would give other shares.", "zero_of_the_shifts": "The blank only adds HfO₂ to HfO₂, which should shift nothing, yet its vacuum step lies 0.26 ± 0.05 V from that of the stack with no layer, for an unknown cause. So the zero of these shifts is unsure by about that much, and those from the blank were mostly more negative than the measured ones.", "threshold_shift_of_all_cells_V": {"mean": -0.628, "standard_error": 0.077, "cells": 128, "mean_from_the_stack_with_no_layer": -0.363}, "r2SCAN": {"vacuum_step_hafnia_less_silica_eV": -0.293, "slab_gap_eV": 3.555, "highest_filled_state_shares": {"O": 0.93, "Si": 0.0, "Hf": 0.06, "Be": 0.0, "Ra": 0.01}, "lowest_empty_state_shares": {"O": 0.61, "Si": 0.07, "Hf": 0.17, "Be": 0.07, "Ra": 0.07}, "threshold_shift_V": -0.997, "largest_force_left_eV_per_angstrom": 0.092, "dopants": {"Be": {"effective_coordination_number": 3.1, "oxygen_bond_angstrom": 1.575, "share_of_its_oxygens_on_Si": 0.58, "share_of_its_oxygens_on_Hf": 0.58}, "Ra": {"effective_coordination_number": 6.56, "oxygen_bond_angstrom": 2.789, "share_of_its_oxygens_on_Si": 0.43, "share_of_its_oxygens_on_Hf": 0.79}}, "Si_O_Si_bridges": 39, "oxygens_on_one_Si": 18, "O_O_bonds": 0}, "structure_from_the_learned_potentials": {"cell_angstrom": [10.5, 10.5, 29.0], "elements": "O Si O Si O O O Si Si Si Si O O O O O O O Si O O O O O O O O Si Si O O O Si Si Si Si O O O O O Si O Si Si O O Si O O O Si Si Si O O Si O O O O O O O O O O Si Si O O Si O O O Hf Hf O O O O Hf Hf O O Hf O O O Hf Hf O Hf O O O O O O Hf Hf Hf O Hf Hf O O O O O O O O O Hf Hf Hf O O O O Hf Hf O O O Hf O O Hf O Hf Hf O Hf O O O O Hf O O O O O Be O O Ra O O O Be O Ra Be Ra Ra Be O", "tags": "0001110010001000011100110010001011000011000011100001111111001111101111101221112211222212211111211122221112111111111222212222221111212121221222221111111111111111", "positions_angstrom": [[5.39, 8.342, 5.861], [2.246, 3.444, 5.945], [2.34, 6.485, 7.929], [3.814, 8.061, 11.089], [8.89, 5.805, 10.215], [7.029, 6.895, 13.018], [1.194, 2.421, 5.228], [0.856, 8.887, 6.444], [8.985, 4.336, 9.499], [4.861, 2.137, 6.56], [2.404, 6.354, 6.3], [0.125, 1.775, 7.553], [8.082, 10.431, 10.538], [1.341, 10.381, 6.006], [5.27, 7.155, 8.177], [6.27, 3.005, 6.572], [5.158, 4.375, 8.42], [3.646, 3.215, 10.438], [2.368, 2.402, 11.062], [5.102, 8.202, 13.61], [3.773, 2.955, 5.653], [7.704, 4.504, 8.455], [10.004, 0.028, 12.399], [5.474, 2.693, 14.564], [3.962, 6.274, 5.931], [1.108, 8.76, 8.041], [2.785, 8.038, 9.845], [6.443, 4.4, 7.424], [5.823, 9.786, 6.475], [7.312, 9.922, 5.886], [7.672, 1.578, 12.346], [1.628, 7.661, 5.705], [6.067, 3.97, 13.815], [7.129, 2.714, 11.297], [0.986, 2.712, 8.533], [5.941, 8.342, 9.032], [6.418, 5.698, 6.432], [5.719, 9.681, 8.104], [2.755, 8.742, 12.194], [1.809, 10.277, 14.555], [4.353, 1.982, 8.111], [0.433, 1.247, 6.049], [5.031, 0.62, 6.001], [8.786, 10.09, 6.439], [1.482, 1.164, 15.426], [5.199, 8.664, 10.453], [7.566, 9.532, 12.987], [1.553, 7.498, 8.943], [9.752, 8.802, 6.176], [9.444, 0.815, 5.587], [1.853, 4.984, 5.61], [0.09, 9.826, 17.349], [9.822, 7.035, 10.668], [6.703, 8.378, 13.717], [0.767, 2.223, 14.428], [1.482, 3.342, 12.027], [8.395, 0.126, 12.121], [6.098, 2.39, 10.082], [0.121, 3.906, 9.18], [8.699, 10.322, 8.054], [7.52, 8.172, 9.196], [4.99, 5.246, 13.996], [6.321, 3.791, 12.213], [9.758, 8.551, 10.06], [1.552, 1.854, 9.766], [2.088, 3.343, 7.544], [0.732, 6.592, 9.984], [8.544, 9.422, 9.393], [4.8, 3.01, 9.292], [8.505, 3.282, 10.634], [9.964, 8.543, 16.507], [5.295, 6.881, 6.575], [9.623, 10.063, 18.598], [7.882, 0.644, 23.768], [7.554, 9.394, 21.955], [5.179, 10.288, 18.756], [7.02, 2.408, 19.05], [9.115, 7.449, 18.98], [10.323, 0.649, 23.718], [5.025, 9.4, 21.759], [1.037, 3.167, 17.773], [0.466, 6.035, 19.294], [1.192, 4.144, 22.244], [2.631, 4.143, 23.77], [5.072, 7.648, 23.717], [9.028, 5.894, 23.344], [7.068, 9.195, 18.111], [7.882, 4.144, 23.772], [2.305, 2.394, 21.956], [2.084, 4.677, 16.942], [7.921, 7.86, 16.926], [6.88, 2.645, 17.074], [7.647, 5.923, 19.468], [6.85, 0.492, 19.983], [2.632, 0.643, 23.77], [10.154, 4.435, 13.527], [0.439, 6.003, 17.13], [2.849, 1.699, 16.049], [7.554, 2.395, 21.957], [3.776, 5.893, 23.345], [3.777, 9.392, 23.344], [6.442, 4.145, 22.245], [3.982, 8.677, 18.657], [8.76, 5.839, 13.588], [8.242, 9.218, 19.789], [2.304, 9.394, 21.956], [1.095, 4.187, 20.191], [0.236, 0.682, 16.424], [2.64, 5.698, 15.218], [9.285, 4.869, 19.178], [7.49, 4.472, 14.385], [2.455, 5.666, 18.52], [3.678, 0.377, 19.893], [1.267, 7.708, 20.131], [0.23, 2.441, 19.538], [1.191, 0.644, 22.244], [9.028, 2.394, 23.346], [10.323, 4.149, 23.714], [10.277, 2.401, 21.76], [4.27, 6.644, 11.742], [7.883, 7.644, 23.769], [1.192, 7.644, 22.242], [9.027, 9.394, 23.344], [2.632, 7.642, 23.768], [10.276, 9.403, 21.758], [10.275, 5.903, 21.759], [2.366, 9.459, 19.615], [2.673, 1.071, 11.921], [8.957, 2.164, 18.817], [4.897, 2.108, 16.43], [2.304, 5.892, 21.955], [1.499, 10.218, 12.635], [6.441, 7.644, 22.244], [1.117, 0.737, 20.08], [6.441, 0.643, 22.243], [5.058, 1.974, 18.535], [7.554, 5.893, 21.958], [10.323, 7.649, 23.715], [6.901, 7.686, 20.218], [3.777, 2.393, 23.346], [5.027, 2.4, 21.761], [5.072, 4.148, 23.717], [5.073, 0.646, 23.716], [5.025, 5.903, 21.76], [5.002, 0.116, 16.765], [10.302, 7.029, 16.241], [4.065, 4.119, 16.54], [9.898, 7.044, 12.273], [9.144, 3.403, 16.245], [7.024, 8.433, 15.297], [6.582, 4.164, 19.99], [1.598, 9.428, 17.736], [4.024, 5.001, 15.236], [7.098, 6.213, 17.585], [3.656, 8.453, 16.006], [5.266, 6.672, 12.98], [3.788, 3.794, 19.846], [1.962, 5.848, 12.662], [0.53, 3.2, 13.276], [9.148, 6.575, 15.33]]}, "structure_after_r2SCAN": {"cell_angstrom": [10.5, 10.5, 29.0], "elements": "O Si O Si O O O Si Si Si Si O O O O O O O Si O O O O O O O O Si Si O O O Si Si Si Si O O O O O Si O Si Si O O Si O O O Si Si Si O O Si O O O O O O O O O O Si Si O O Si O O O Hf Hf O O O O Hf Hf O O Hf O O O Hf Hf O Hf O O O O O O Hf Hf Hf O Hf Hf O O O O O O O O O Hf Hf Hf O O O O Hf Hf O O O Hf O O Hf O Hf Hf O Hf O O O O Hf O O O O O Be O O Ra O O O Be O Ra Be Ra Ra Be O", "tags": "0001110010001000011100110010001011000011000011100001111111001111101111101221112211222212211111211122221112111111111222212222221111212121221222221111111111111111", "positions_angstrom": [[5.39, 8.342, 5.861], [2.246, 3.444, 5.945], [2.34, 6.485, 7.929], [3.82, 8.162, 11.089], [8.895, 5.836, 10.157], [7.176, 7.012, 13.136], [1.194, 2.421, 5.228], [0.856, 8.887, 6.444], [8.993, 4.351, 9.494], [4.861, 2.137, 6.56], [2.404, 6.354, 6.3], [0.125, 1.775, 7.553], [8.139, 10.426, 10.56], [1.341, 10.381, 6.006], [5.27, 7.155, 8.177], [6.27, 3.005, 6.572], [5.158, 4.375, 8.42], [3.648, 3.308, 10.383], [2.388, 2.511, 11.038], [5.191, 8.324, 13.62], [3.773, 2.955, 5.653], [7.704, 4.504, 8.455], [10.085, 0.105, 12.403], [5.648, 2.884, 14.681], [3.962, 6.274, 5.931], [1.108, 8.76, 8.041], [2.796, 8.029, 9.841], [6.443, 4.4, 7.424], [5.823, 9.786, 6.475], [7.312, 9.922, 5.886], [7.719, 1.618, 12.333], [1.628, 7.661, 5.705], [6.214, 4.127, 13.87], [7.148, 2.772, 11.328], [0.986, 2.712, 8.533], [5.941, 8.342, 9.032], [6.418, 5.698, 6.432], [5.719, 9.681, 8.104], [2.765, 8.927, 12.132], [2.098, 10.352, 14.617], [4.353, 1.982, 8.111], [0.433, 1.247, 6.049], [5.031, 0.62, 6.001], [8.786, 10.09, 6.439], [1.781, 1.315, 15.361], [5.203, 8.737, 10.425], [7.674, 9.628, 13.062], [1.553, 7.498, 8.943], [9.752, 8.802, 6.176], [9.444, 0.815, 5.587], [1.853, 4.984, 5.61], [0.369, 10.177, 17.39], [9.85, 7.03, 10.645], [6.784, 8.484, 13.78], [1.036, 2.146, 14.164], [1.492, 3.5, 11.931], [8.474, 0.182, 12.134], [6.099, 2.431, 10.122], [0.121, 3.906, 9.18], [8.699, 10.322, 8.054], [7.519, 8.184, 9.189], [5.133, 5.406, 14.012], [6.404, 3.866, 12.263], [9.776, 8.531, 10.011], [1.578, 1.881, 9.766], [2.088, 3.343, 7.544], [0.754, 6.57, 9.974], [8.558, 9.42, 9.401], [4.813, 3.019, 9.294], [8.517, 3.314, 10.633], [10.153, 8.902, 16.59], [5.295, 6.881, 6.575], [9.95, 10.541, 18.635], [8.32, 1.195, 23.851], [7.991, 9.945, 22.037], [5.454, 10.77, 18.984], [7.308, 2.902, 19.127], [9.554, 7.923, 19.25], [10.76, 1.2, 23.8], [5.463, 9.951, 21.841], [1.294, 3.612, 17.803], [0.828, 6.558, 19.41], [1.629, 4.695, 22.326], [3.069, 4.694, 23.852], [5.51, 8.2, 23.799], [9.465, 6.445, 23.426], [7.439, 9.644, 18.159], [8.319, 4.695, 23.855], [2.742, 2.945, 22.038], [2.266, 5.16, 16.996], [8.118, 8.282, 16.935], [7.123, 3.041, 17.152], [8.103, 6.419, 19.644], [7.209, 0.986, 20.072], [3.07, 1.194, 23.852], [10.352, 4.55, 13.702], [0.607, 6.407, 17.211], [3.081, 1.953, 15.998], [7.992, 2.946, 22.039], [4.214, 6.444, 23.427], [4.215, 9.943, 23.426], [6.879, 4.696, 22.327], [4.27, 9.162, 18.848], [8.921, 5.98, 13.718], [8.593, 9.711, 19.852], [2.742, 9.945, 22.038], [1.56, 4.726, 20.265], [0.502, 0.961, 16.369], [2.835, 6.048, 15.223], [9.713, 5.3, 19.44], [7.661, 4.601, 14.411], [2.734, 6.252, 18.485], [3.949, 0.882, 20.033], [1.682, 8.215, 20.242], [0.541, 3.036, 19.625], [1.628, 1.195, 22.327], [9.465, 2.946, 23.428], [10.76, 4.7, 23.796], [10.714, 2.952, 21.842], [4.327, 6.782, 11.781], [8.32, 8.195, 23.852], [1.629, 8.195, 22.324], [9.465, 9.945, 23.427], [3.069, 8.194, 23.85], [10.713, 9.954, 21.84], [10.713, 6.454, 21.841], [2.621, 9.989, 19.684], [2.776, 1.227, 11.923], [9.255, 2.681, 18.914], [5.117, 2.493, 16.614], [2.742, 6.444, 22.038], [1.599, 10.427, 12.722], [6.879, 8.195, 22.326], [1.414, 1.296, 20.138], [6.878, 1.194, 22.326], [5.321, 2.498, 18.706], [7.992, 6.444, 22.04], [10.76, 8.2, 23.797], [7.25, 8.212, 20.297], [4.214, 2.944, 23.428], [5.464, 2.951, 21.844], [5.509, 4.699, 23.799], [5.51, 1.197, 23.798], [5.463, 6.454, 21.842], [5.264, 0.541, 16.991], [10.485, 7.384, 16.283], [4.232, 4.473, 16.609], [9.942, 7.043, 12.24], [9.452, 3.343, 16.214], [7.01, 8.635, 15.383], [7.01, 4.686, 20.083], [1.871, 9.786, 17.78], [4.176, 5.282, 15.264], [7.474, 6.668, 17.778], [3.985, 8.842, 16.189], [5.312, 6.811, 13.029], [4.249, 4.66, 19.907], [2.029, 6.0, 12.697], [0.677, 3.323, 13.246], [9.365, 6.945, 15.327]]}, "run_times": ["melt and quench of 2 cells with the learned potential PET-MAD, 64 runs (160 atoms): 2,158 to 6,108 s each on 4 vCPUs (AMD EPYC, Intel Xeon).", "r²SCAN relaxation, 128 runs (160 atoms): 242 to 1,417 s each on 16 vCPUs (AMD EPYC, Intel Xeon).", "HSE06 single point, 4 runs (160 atoms): 644 to 973 s each on 16 vCPUs (AMD EPYC, Intel Xeon)."]}